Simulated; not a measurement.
{"material": "amorphous Al₄₇B₃₁Y₂₂ oxide", "family": "silicate glasses and oxynitrides", "design": {"base": "Al", "second": "B", "second_percent": 31, "third": "Y", "third_percent": 22, "fourth": null, "fourth_percent": 0, "nitrogen": 0}, "nominal_atomic_percent": {"Al": 18.8, "B": 12.4, "O": 60.0, "Y": 8.8}, "method": "The learned potential PET-MAD-S 1.6 cooled 6 melts of about 100 atoms (starting temperature 3700 to 4200 K) at 100 to 120 K/ps, with its pressure corrected to DFT's, to 45% of their starting temperature, and then to 300 K in a few ps. r²SCAN+rVV10 then relaxed each glass's atoms and volume at 0 K. Springs kept the hot anions from pairing. So fast a quench leaves more disorder than a real glass has, and the composition may really crystallise or unmix. VASP then calculated the cells in r²SCAN+rVV10 at one k-point, without spin. A cell counts as relaxed if no force is over 0.15 eV/Å. A learned potential proposes how the ions follow a strain or a field, and directions in which it slides are pinned. That can leave one cell's modulus a fifth too high. The moduli are Voigt's averages, an upper bound. Neighbours are counted within 1.32 times the cation's usual distance to its three nearest anions, and their means are over the cations. The mean bond length averages each kind of bond's median. The formation energy is from the elements' crystals and molecules, whose runs had their own cutoff and k-meshes, with no correction. The electrons' responses are plain r²SCAN's. The spectrum is of independent electrons on a finer mesh, with the empty bands raised by HSE06's shift. Tauc's line is fitted where α is 30,000 to 200,000 per cm, and no gap is given where it ends well below the cells' lowest transitions. The index is at 633 nm, from ε∞ in a finite field, with that spectrum's dispersion.", "check_against_measurements": {"summary": "Against measurements on dense films and bulk glasses of oxides and oxynitrides, this method's mean error, and its root-mean-square error in a change, were: density 1% low and 5% (45 cases); Young's modulus 18% low and 21% (29 cases); index 1% high and 3% (34 cases); dielectric constant κ 3% low and 37% (76 cases); Tauc gap 13% low and 23% (31 cases, and 1 with no value). Over amorphous materials of all sorts, they were 1% high and 2% for 50 bond lengths, and 1% high and 13% for 53 coordination numbers. No formation energy or thermal conductivity was compared.", "properties": {"density": {"bar": "met", "least_change_taken_as_resolved": "12%"}, "Young's modulus": {"bar": "missed, with an error in a change of 21% (23% among films), against a bar of 11% and 64% for predicting no change", "least_change_taken_as_resolved": "26%"}, "refractive index": {"bar": "missed, with an error in a change of 4.1% among films, against a bar of 3.5% and 19% for predicting no change", "least_change_taken_as_resolved": "7%"}, "dielectric constant κ": {"bar": "missed, with an error in a change of 37% (45% among films), against a bar of 15% and 90% for predicting no change", "least_change_taken_as_resolved": "57%"}, "Tauc gap": {"bar": "missed, with an error in a change of 23%, against a bar of 9% and 39% for predicting no change", "least_change_taken_as_resolved": "26%"}, "mean bond length": {"bar": "missed, with an error in a change of 2.7% among films, against a bar of 2% and 22% for predicting no change", "least_change_taken_as_resolved": "4%"}, "mean coordination number": {"bar": "missed, with an error in a change of 13% (15% among films), against a bar of 10% and 69% for predicting no change", "least_change_taken_as_resolved": "17%"}}}, "density_g_per_cm3": {"mean": 3.355, "standard_error": 0.026, "cells": 6}, "youngs_modulus_gpa": {"mean": 100.063, "standard_error": 5.993, "cells": 5}, "refractive_index": {"mean": 1.689, "standard_error": 0.002, "cells": 4}, "static_dielectric_constant": {"mean": 9.104, "standard_error": 0.521, "cells": 4}, "tauc_gap_ev": {"mean": 6.211, "standard_error": 0.055, "cells": 4}, "mean_coordination": {"mean": 4.542, "standard_error": 0.041, "cells": 6}, "mean_bond_length_angstrom": {"mean": 1.881, "standard_error": 0.006, "cells": 6}, "formation_energy_ev_per_atom": {"mean": -3.178, "standard_error": 0.011, "cells": 6}, "reuss_lower_bound_on_youngs_modulus_gpa": 89.319, "neighbours": {"Al": {"O": {"number": 4.442, "median_distance_angstrom": 1.786}}, "B": {"O": {"number": 3.068, "median_distance_angstrom": 1.381}}, "O": {"Al": {"number": 1.394, "median_distance_angstrom": 1.786}, "B": {"number": 0.631, "median_distance_angstrom": 1.381}, "Y": {"number": 1.003, "median_distance_angstrom": 2.327}}, "Y": {"O": {"number": 6.811, "median_distance_angstrom": 2.327}}}, "spectrum": {"note": "Near and below the gap it includes the defect states that so fast a quench leaves.", "photon_energy_ev": [5.2, 5.7, 6.2, 6.7, 7.2, 7.7, 8.2, 8.7, 9.2], "epsilon_2": [0.0, 0.006, 0.029, 0.127, 0.359, 0.726, 1.267, 1.772, 2.226]}, "notes_on_the_results": {"remarks": ["Cell 4 gave no elastic constants. They came out unstable, which this method's noise can cause.", "HSE06's highest filled and lowest empty levels at Γ, which may be a defect's, lie 5.27, 5.56, 5.57, 5.70 eV apart in the cells. It puts the six levels on each side of the gap 1.19 eV further apart, on average, than r²SCAN does.", "Tauc's line is fitted to the cells' mean r²SCAN spectrum of independent electrons, raised by that much, where α is 30,000 to 200,000 cm⁻¹. α first reaches 10,000 cm⁻¹ at 6.40 eV and 100,000 cm⁻¹ at 7.50 eV.", "The cells' own indices are 1.690, 1.693, 1.685, 1.689, and those cells' mean density is 3.343 g/cm³."]}, "run_times": ["melt and quench on the learned potential PET-MAD-S 1.6 (with VASP's single points, to correct its pressure), 6 runs (100 atoms): 7,462 to 7,726 s each on 4 vCPUs (AMD EPYC).", "r²SCAN+rVV10 relaxation in VASP, 6 runs (100 atoms): 252 to 440 s each on 16 vCPUs (AMD EPYC).", "r²SCAN response to a field in VASP, 4 runs (100 atoms): 1,073 to 1,532 s each on 16 vCPUs (AMD EPYC, Intel Xeon).", "r²SCAN+rVV10 force constants in VASP, 4 runs (100 atoms): 244 to 548 s each on 16 vCPUs (AMD EPYC, Intel Xeon).", "r²SCAN+rVV10 elastic constants in VASP, 5 runs (100 atoms): 565 to 1,120 s each on 16 vCPUs (AMD EPYC, Intel Xeon).", "HSE06 levels in VASP, 4 runs (100 atoms): 105 to 192 s each on 16 vCPUs (AMD EPYC, Intel Xeon).", "r²SCAN optical spectrum in VASP, 4 runs (100 atoms): 488 to 763 s each on 16 vCPUs (AMD EPYC).", "r²SCAN+rVV10 elastic constants in VASP, with no result: 696 s on 16 vCPUs (Intel Xeon)."]}